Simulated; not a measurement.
{"formula": "Ba5Nb4O15", "space_group": "P-3m1", "property": "an insulator's quasiparticle gap, as photoemission measures it", "method": {"name": "G₀W₀, starting from the crystal as relaxed in r²SCAN", "program": "dft", "settings": {"start": "r²SCAN"}, "as_run": ["G₀W₀ from r²SCAN, by the DFT code, on the structure that r²SCAN relaxed in the DFT code, with the screening's full dependence on frequency and without spin–orbit coupling or phonons."], "by_quantity": ["band gap, least direct gap: G₀W₀ from r²SCAN"], "in_general": "One step of many-body perturbation theory corrects a starting functional's band edges for screened exchange and correlation. Excitons, phonons and spin–orbit coupling, which usually lower absorption edges, are left out. Started from r²SCAN it averaged 0.1 eV above 24 simple solids' measured gaps, and started from HSE06 0.3, scattering by 0.2. From r²SCAN, shallow filled d levels left gaps too narrow, by 1.4 eV in CuCl and 0.5 in ZnO, probably partly because our basis is incomplete. The DFT code calculates the quasiparticle levels. Our own scripts extrapolate them in plane waves and k-points, interpolate the corrections onto the crystal's denser bands, and for heavy atoms may estimate spin–orbit coupling from its effect in r²SCAN."}, "notes": ["G₀W₀ from r²SCAN, by the DFT code, on the structure that r²SCAN relaxed in the DFT code, with the screening's full dependence on frequency and without spin–orbit coupling or phonons."], "structure": {"cell": {"a": 5.811, "c": 11.821}, "sites": [["Ba", "1a", 0, 0, 0], ["Ba", "2d", "1/3", "2/3", 0.2083], ["Ba", "2d", "1/3", "2/3", 0.5708], ["Nb", "2c", 0, 0, 0.317], ["Nb", "2d", "1/3", "2/3", 0.8948], ["O", "3e", 0.5, 0, 0], ["O", "6i", 0.1634, 0.8366, 0.3871], ["O", "6i", 0.1696, 0.8304, 0.8082]], "relaxed_in": "r²SCAN", "starting_structure": "a measured one from the Crystallography Open Database"}, "values": {"band_gap_by_G₀W₀_from_r²SCAN_in_eV": 4.51, "least_direct_gap_by_G₀W₀_from_r²SCAN_in_eV": 4.51, "excess_of_the_least_direct_gap_over_the_band_gap_by_G₀W₀_from_r²SCAN_in_eV": 0}, "notes_on_the_results": {"notes": ["Band gap by G₀W₀: 4.51 eV, direct, at Γ. Other k-points, in another valley or along a flat band, lie so near an edge in energy that whether the gap is direct is too close to tell. Taken at face value, the valence band is about as high at A as at Γ, and the conduction band is 0.04 eV higher at A than at Γ. In r²SCAN the valence-band top is at A, where G₀W₀'s band is too near its own top to tell which is higher.", "In r²SCAN, G₀W₀'s two edge states lie 3.23 eV apart. With bare exact exchange in place of r²SCAN's exchange and correlation they would lie 13.4 eV apart, so screening takes back 8.9 eV. The quasiparticles' weights Z are 0.75 at the top and 0.79 at the bottom.", "Convergence: 18 k-points, with the screening and the empty bands cut off at 100 eV, give an unconverged 4.27 eV. Extrapolating the mesh, from 9 and 18 points, changes that by +0.01 eV. Extrapolating the basis, by runs with harder PAW files and cutoffs of up to 260 eV on a coarser mesh, and by a remainder that is fitted to higher cutoffs in small cells, changes it by +0.23 eV. The numerical error is about ±0.07 eV, mostly from the basis.", "Spin–orbit coupling changes r²SCAN's gap by under 0.02 eV."], "on_the_method": {"caveats": ["The numerical error is about ±0.07 eV, mostly from the basis."], "uncertainty_of_the_calculation": {"band gap": "0.07 eV"}}}, "run_times": {"this_calculation": ["G₀W₀@r²SCAN quasiparticle energies with their ground state, 3 runs (24 atoms): from 1.8 min (4 k-points, 881 bands, 100 eV screening cutoff) to 8.8 min (4 k-points, 941 bands, 105 eV screening cutoff) on 4 vCPUs (AMD EPYC), summing to 14 min.", "G₀W₀@r²SCAN quasiparticle energies with their ground state, 2 runs (24 atoms): 3.7 min (18 k-points, 881 bands, 100 eV screening cutoff) and 6.6 min (4 k-points, 1,760 bands, 165 eV screening cutoff) on 16 vCPUs.", "G₀W₀@r²SCAN quasiparticle energies with their ground state (24 atoms, 4 k-points, 3,387 bands, 260 eV screening cutoff): 8.4 min on 60 vCPUs (AMD EPYC).", "r²SCAN single point with band energies (24 atoms, 36 k-points, bands at 5 k-points): 11 s on 4 vCPUs (AMD EPYC).", "r²SCAN+SOC single point with band energies (24 atoms, 36 k-points, with a search for the band edges over many further k-points): 6.3 min on 16 vCPUs (AMD EPYC).", "Together these used 14 vCPU-hours."]}}